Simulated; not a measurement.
{"formula": "FeIrO5", "space_group": "P-1", "property": "electric field gradients and quadrupole couplings", "method": {"name": "r²SCAN+U (U = 2.5 eV on Fe)", "program": "dft", "known_error": "These runs use the DFT code's usual PAW data, as the ground state did."}, "notes": ["The gradients are for atoms at rest. Vzz is the tensor's principal value of largest size. A coupling is the size of eQVzz/h, for the isotope's tabulated quadrupole moment Q (Stone, IAEA, INDC(NDS)-0833, 2021). A site's number counts its element's sites in the structure's order.", "Spin–orbit coupling is left out, which can move the gradients at and beside Ir. In our tests it moved some heavy elements' by next to nothing, and Bi's in Bi₂Se₃ by over half.", "At Fe, O1, O2, O3, O4 and O5, a coarser mesh of k-points may change the gradient by up to a quarter, or by 0.04 × 10²¹ V/m² where it is small.", "The gradients are those of the magnetic state, whose order, uneven filling of the orbitals or slight distortion can give a site a gradient or an asymmetry that the structure's symmetry forbids. Where it makes a site's atoms differ, the largest is given. An NQR line leaves out the hyperfine field of that order, which would split it.", "The gradient at Ir depends on how its open d shell is filled, which spin–orbit coupling, left out here, can change. In our tests on four salts of Fe with nearly degenerate d orbitals, the splittings were mostly 1.6 to 3 times too large.", "The remaining notes are on the crystal's structure and ground state.", "The magnetic orders were compared without spin–orbit coupling, which is strong on Ir, and can change which is lowest.", "r²SCAN+U can choose the wrong magnetic order, or give one to a crystal that really has none."], "caution": "Some of these results are doubtful; see the notes after them.", "structure": {"cell": {"a": 5.017, "b": 5.163, "c": 6.961, "alpha": 108.87, "beta": 96.81, "gamma": 106.89}, "sites": [["Fe", "2i", 0.4787, 0.263, 0.776], ["Ir", "1a", 0, 0, 0], ["Ir", "1g", 0, 0.5, 0.5], ["O", "2i", 0.1533, 0.8574, 0.7546], ["O", "2i", 0.1539, 0.3061, 0.6312], ["O", "2i", 0.2227, 0.875, 0.1462], ["O", "2i", 0.3264, 0.3284, 0.0389], ["O", "2i", 0.3467, 0.661, 0.4403]], "relaxed_in": "r²SCAN+U (U = 2.5 eV on Fe)", "starting_structure": "a calculated one from the Alexandria database"}, "values": {"sites": {"Fe": {"Vzz_1e21_V_per_m2": 4.95, "asymmetry": 0.4}, "Ir1": {"Vzz_1e21_V_per_m2": -13.5, "asymmetry": 0.3, "Vzz_axis": "at 80° to its shortest bond (to O)", "isotope": "191Ir", "quadrupole_coupling_size_MHz": 266, "highest_NQR_line_MHz": 135}, "Ir2": {"Vzz_1e21_V_per_m2": 20.3, "asymmetry": 0.47, "Vzz_axis": "at 84° to its shortest bond (to O)", "isotope": "191Ir", "quadrupole_coupling_size_MHz": 401, "highest_NQR_line_MHz": 208}, "O1": {"Vzz_1e21_V_per_m2": 10.2, "asymmetry": 0.71, "isotope": "17O", "quadrupole_coupling_size_MHz": 6.3, "highest_NQR_line_MHz": 1.75}, "O2": {"Vzz_1e21_V_per_m2": 4.12, "asymmetry": 0.63, "isotope": "17O", "quadrupole_coupling_size_MHz": 2.55, "highest_NQR_line_MHz": 0.719}, "O3": {"Vzz_1e21_V_per_m2": 3.6, "asymmetry": 0.25, "isotope": "17O", "quadrupole_coupling_size_MHz": 2.23, "highest_NQR_line_MHz": 0.661}, "O4": {"Vzz_1e21_V_per_m2": -6.25, "asymmetry": 0.9, "isotope": "17O", "quadrupole_coupling_size_MHz": 3.87, "highest_NQR_line_MHz": 1.04}, "O5": {"Vzz_1e21_V_per_m2": 5.35, "asymmetry": 0.91, "isotope": "17O", "quadrupole_coupling_size_MHz": 3.31, "highest_NQR_line_MHz": 0.889}}}, "ground_state": {"method": "r²SCAN+U", "program": "dft", "energy_above_hull_meV_per_atom": 175, "magnetic_order": "ferrimagnetic"}, "notes_on_the_results": {"notes": ["By Löwdin's projections in the DFT code, Ir1's d orbitals hold 6.53 electrons, and dxy + dx²−y² − (dxz + dyz)/2 − dz² is −0.09, with z along the axis of Vzz; Ir2's d orbitals hold 6.45 electrons, and dxy + dx²−y² − (dxz + dyz)/2 − dz² is −0.23, with z along the axis of Vzz. These counts move charge from anions to cations, so they compare only between sites with like neighbours, and to about 0.03 electron. A positive imbalance makes Vzz more positive, but uneven p orbitals, which aren't counted, often outweigh it.", "The gradient at Ir1 and Ir2 is less sure than the known error says.", "Where the asymmetry is near 1, Vzz's sign and axis say little.", "The remaining notes are on the crystal's structure and ground state.", "The crystal's relaxation moved far from the starting structure.", "The crystal's relaxation began in space group C2/c with 14 atoms in the primitive cell, and didn't keep that symmetry.", "The electrons with a U may settle in several states, and this is the lowest that a search found in this cell.", "The crystal comes out as a metal with its U, which suits insulators: a U favours moments, and an order of charges or orbitals that would open a gap can be missed."]}, "run_times": {"this_property": ["r²SCAN+U single point with electric field gradients (14 atoms, 1,352 k-points, spin-polarised): 2.9 min on 16 vCPUs (Intel Xeon).", "r²SCAN+U single point with electric field gradients on a coarser k-mesh as a check (14 atoms, 600 k-points, spin-polarised): 91 s on 16 vCPUs (Intel Xeon).", "r²SCAN+U single point (14 atoms, 600 k-points, spin-polarised): 87 s on 16 vCPUs (AMD EPYC).", "Together these used 94 vCPU-minutes."]}}